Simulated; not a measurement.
{"formula": "Tm3Ni6Si2", "space_group": "Im-3m", "property": "Bader charges", "method": {"name": "r²SCAN, with Bader's analysis of the density", "program": "our DFT code", "known_error": "In our tests on ten compounds of lanthanides with 4f in the core, our DFT code's charge on the lanthanide was 0.03 to 0.08 e higher than VASP's, and no other element's differed by more."}, "notes": ["A Bader charge is not an oxidation state: in a salt it's usually smaller, and in an alloy it also counts how the atoms share the space.", "Our own script averages the atoms' charges, and gives any maximum of the density on a bond between two like atoms of a non-metal or metalloid to those atoms.", "Electrons between the atoms, as in an electride, count as an atom's unless the density has a maximum there.", "The remaining notes are on the crystal's structure and ground state.", "Tm is calculated as trivalent, with its 4f electrons held in the core, so their moment and levels are left out. Its PAW file is pslibrary's, regenerated with an added f projector that was set by agreement with VASP."], "values": {"mean_charges_e": {"Tm": 1.43, "Ni": -0.55, "Si": -0.4}, "mean_basin_volumes_Å3": {"Tm": 15.5, "Ni": 13.3, "Si": 16.2}, "electrons_outside_the_atoms_per_formula_unit": 0.19}, "structure": {"cell": {"a": 8.625}, "sites": [["Tm", "12e", 0.2875, 0, 0], ["Ni", "24h", 0, 0.3305, 0.3305], ["Si", "8c", 0.25, 0.25, 0.25]], "relaxed_in": "r²SCAN", "starting_structure": "a calculated one from the Materials Project"}, "ground_state": {"method": "r²SCAN", "program": "our DFT code", "energy_above_hull_meV_per_atom": 0, "magnetic_order_without_4f_moments": "none"}, "notes_on_the_results": {"notes": ["The density has maxima away from the nuclei, whose 0.19 electrons per formula unit belong to no atom."]}, "run_times": {"this_property": ["Our DFT code, r²SCAN single point with Bader charges (22 atoms, 7×7×7 k-mesh): 56 s on 4 vCPUs (AMD EPYC)."]}}